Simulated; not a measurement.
{"formula": "Ba2PdAuSb2", "space_group": "P-6m2", "property": "Mössbauer parameters", "of": {"nucleus": "197Au"}, "method": {"name": "r²SCAN+rVV10", "program": "dft", "known_error": "Those of linear gold(I) were 11 to 38% too small, and those of square-planar gold(III) up to 1.9 mm/s off, most of all where the measured one is near zero."}, "notes": ["Spin–orbit coupling is left out, which can move the gradients at and beside Au and Sb. In our tests it moved some heavy elements' by next to nothing, and Bi's in Bi₂Se₃ by over half.", "The line was fitted to shifts from −1.47 to +2.45 mm/s, so one outside that range may be further off."], "structure": {"cell": {"a": 4.661, "c": 9.639}, "sites": [["Ba", "2g", 0, 0, 0.2431], ["Pd", "1c", "1/3", "2/3", 0], ["Au", "1f", "2/3", "1/3", 0.5], ["Sb", "1d", "1/3", "2/3", 0.5], ["Sb", "1e", "2/3", "1/3", 0]], "relaxed_in": "r²SCAN+rVV10", "starting_structure": "a calculated one from the Open Quantum Materials Database"}, "values": {"sites": {"Au": {"isomer_shift_mm_per_s": null, "quadrupole_splitting_mm_per_s": 3.99, "Vzz_1e21_V_per_m2": 37.6, "asymmetry": 0, "Vzz_axis": "along c"}}}, "ground_state": {"method": "r²SCAN+rVV10", "program": "dft", "energy_above_hull_meV_per_atom": 0, "magnetic_order": "none"}, "notes_on_the_results": {"notes": ["The parameters are for atoms at rest. Velocities are for the γ ray of 77.3 keV. The splitting has the sign of eQVzz, for the ground level's tabulated quadrupole moment Q of +547 mb (Stone, IAEA, INDC(NDS)-0833, 2021).", "At Au the isomer shift comes out as +3.39 mm/s.", "By Löwdin's projections in the DFT code, Au's d orbitals hold 9.68 electrons, and dxy + dx²−y² − (dxz + dyz)/2 − dz² is −0.06, with z along the axis of Vzz. These counts move charge from anions to cations, so they compare only between sites with like neighbours, and to about 0.03 electron. A positive imbalance makes Vzz more positive, but uneven p orbitals, which aren't counted, often outweigh it.", "The isomer shift is against a source in Pt, from the density at the nucleus by a straight line that is fitted to the measured shifts of 12 sites. It misses those by nearly a fifth of their range, so the shift isn't given as a value."]}, "run_times": {"this_property": ["r²SCAN+rVV10 single point with electric field gradients (6 atoms, 2,700 k-points): 46 s on 4 vCPUs (Intel Xeon).", "r²SCAN+rVV10 single point with electric field gradients on a coarser k-mesh as a check (6 atoms, 1,372 k-points): 46 s on 4 vCPUs (Intel Xeon).", "r²SCAN+rVV10 single point (6 atoms, 605 k-points): 29 s on 4 vCPUs (AMD EPYC).", "Together these used 8.1 vCPU-minutes."]}}